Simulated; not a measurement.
{"fragment": "N(CH3)3", "formula": "C3H9N", "face": "Ru(0001)", "about": "Part of a network of reactions for the thermal atomic layer deposition of Ru on itself. The slab was cut from the crystal at rev-vdW-DF2's lattice (a = 2.711, c = 4.276 Å), and is 6.4 Å thick, with its lowest 50% of atoms held. In rev-vdW-DF2's tests of this slab with Cl, CO and an adatom, a finer k-mesh than the energies' moved an energy of adsorption by up to 0.01 eV (0.5%), a wider cell (where the site was the same) by 0.01 eV (0.6%), and more held layers by 0.07 eV (3.3%), where the percentages are of those energies' mean size.", "method": "Plane-wave PAW DFT. rev-vdW-DF2 made the structures and vibrations, from starts that learned potentials proposed, and r²SCAN+rVV10, optB88-vdW and RPBE are single points on those structures. optB88-vdW is close kin to rev-vdW-DF2, so their agreement shows little, and RPBE has no dispersion, so it binds large fragments too weakly. A star marks what is adsorbed. Each fragment is alone in its cell on a clean face, where a film that grows is crowded and rough. Energies are electronic, with no zero-point energy unless they say so. The slab is Ru64, with its lowest 32 atoms held, in a cell of 1.02 nm² by 22.5 Å, with a dipole correction. Its k-mesh is 2×2 shifted for structures and 3×3 shifted for energies, which are extrapolated from a Gaussian smearing of 0.2 eV. Each energy had a search for lower electronic states. rev-vdW-DF2's also tested for a magnet, and the other methods have spin only where it found one. Free molecules and solids were relaxed in rev-vdW-DF2 too, in cells and meshes of their own, and each method has one cutoff for them and the slab. Atoms count as bonded within 1.22 times the sum of their covalent radii plus 0.1 Å, and hollows of different stacking aren't told apart. Wavenumbers are with the slab held still, so by the reduced mass the stretch of a bond to one of its atoms is too low, by up to about half where that atom is much the lighter.", "search": "The learned potential PET-MAD relaxed 112 starts, which were made by docking it at random sites. It then tried 64 changes to the lowest. Another learned potential relaxed 144 more starts. DFT relaxed 2 of the proposed structures.", "known_errors": ["Against 9 binding energies of H, O and small molecules on Ru, Rh and Ir, derived from measurements, the mean absolute error was 0.33 eV (29% of the mean size) in rev-vdW-DF2, 0.49 (43%) in r²SCAN+rVV10, 0.33 (29%) in optB88-vdW and 0.29 (25%) in RPBE. In rev-vdW-DF2, all of them were too strong. RPBE's error is mostly that of NH₃ and two alkanes, which it binds too weakly or not at all. In rev-vdW-DF2, 7 differences between them of over 0.2 eV (0.61 on average) were 25% off, and 100% had the right sign. So rev-vdW-DF2 missed our pass mark (0.2 eV and 25%, with differences under 50% off and 85% right in sign). Trends between faces are barely tested. No measured case had a halogen, a precursor or a large ligand, or was on Mo or a compound.", "A random 75 early fragments were searched again, about three times as hard and from another seed. In rev-vdW-DF2 that found a state over 0.1 eV lower (3% of a mean formation energy) in 6 of them, by at most 0.8 eV. The larger ones among them had had about 50 to 65 starts on PET-MAD, where later ones have 112."], "adsorption_energy_eV": {"reaction": "N(CH3)3(g) → N(CH3)3*", "rev-vdW-DF2": -1.3, "r²SCAN+rVV10": -1.56, "optB88-vdW": -1.35, "RPBE": -0.08, "range": "1.48 eV, 138% of their mean size (0.26 eV without RPBE)", "signs": "agree"}, "formation_energy_eV": {"reaction": "3 CH4(g) + NH3(g) → N(CH3)3* + 3 H2(g)", "rev-vdW-DF2": 1.32, "r²SCAN+rVV10": 1.4, "optB88-vdW": 1.26, "RPBE": 3.09, "range": "1.83 eV, 104% of their mean size (0.14 eV without RPBE)", "signs": "agree"}, "desorption": {"about": "Whole, by detailed balance with an ideal gas, assuming that every collision sticks with no barrier, on 15 sites a nm². It may react sooner. The adsorbate's atoms vibrate harmonically on a rigid slab, with imaginary modes and those under 50 cm⁻¹ raised to that, which understates the entropy of what is loosely bound.", "°C": [200, 300, 400], "rev-vdW-DF2_zero_point_change_on_adsorbing_eV": 0.04, "free_energy_of_adsorption_at_10_Pa_eV": {"rev-vdW-DF2": [-0.02, 0.24, 0.49], "r²SCAN+rVV10": [-0.27, -0.01, 0.24], "optB88-vdW": [-0.07, 0.19, 0.44]}, "log10_rate_constant_per_s": {"rev-vdW-DF2": [3.8, 6.1, 7.6], "r²SCAN+rVV10": [1.1, 3.9, 5.7], "optB88-vdW": [3.3, 5.7, 7.3], "range": [2.7, 2.2, 1.9]}, "unbound_at_this_structure_or_too_weakly_bound_for_a_rate_in": ["RPBE"]}, "in_rev-vdW-DF2": {"bonded": "N to 1 Ru", "bonds_to_the_slab_Å": {"N5–Ru(s)": [2.31]}, "own_bonds_Å": {"C1–N5": 1.48, "N5–C6": 1.48, "N5–C10": 1.48}, "bader_charge_e": 0.08, "bader_charges_e": {"C1": 0.28, "N5": -0.92, "C6": 0.28, "C10": 0.28}, "work_function_eV": {"clean": 5.3, "with_it": 4.12}, "d_band_centre_of_the_bonded_atoms_when_clean_eV": -1.46, "largest_move_of_a_slab_atom_Å": 0.09, "wavenumbers_cm-1": "59 71 75 166 219 223 307 352 352 418 420 484 807 969 970 1014 1070 1071 1176 1212 1212 1368 1369 1395 1396 1405 1411 1429 1434 1435 2868 2870 2876 2945 2946 2949 2970 2973 2973", "structure_Å": "C1 0.00 0.00 2.93; H2 -0.91 0.52 2.57; H3 -0.02 -1.04 2.57; H4 0.02 0.01 4.03; N5 1.20 0.68 2.40; C6 2.40 -0.02 2.93; H7 2.40 -1.06 2.57; H8 2.38 -0.01 4.04; H9 3.31 0.49 2.57; C10 1.21 2.07 2.93; H11 1.21 2.05 4.03; H12 2.11 2.59 2.57; H13 0.32 2.61 2.57; Ru(s) 1.21 0.68 0.09"}, "run_times": ["a search for a fragment's poses with the learned potential PET-MAD (77 atoms): 395 s on 16 vCPUs (Intel Xeon).", "relaxations with a learned potential, and not DFT (77 atoms): 26 s on one shared H100.", "rev-vdW-DF2 relaxation of a slab, 3 runs (64 to 77 atoms): 29 to 144 s each on 16 vCPUs (AMD EPYC, Intel Xeon).", "rev-vdW-DF2 single point on a slab, with a search for lower electronic states, 3 runs (64 to 77 atoms): 16 to 310 s each on 16 vCPUs (AMD EPYC).", "r²SCAN+rVV10 single point on a slab, with a search for lower electronic states, 2 runs (64 to 77 atoms): 130 to 228 s each on 16 vCPUs (AMD EPYC, Intel Xeon).", "optB88-vdW single point on a slab, with a search for lower electronic states, 2 runs (64 to 77 atoms): 32 to 104 s each on 16 vCPUs (AMD EPYC, Intel Xeon).", "RPBE single point on a slab, with a search for lower electronic states, 2 runs (64 to 77 atoms): 24 to 75 s each on 16 vCPUs (AMD EPYC, Intel Xeon).", "rev-vdW-DF2 force constants of an adsorbate by finite differences in the DFT code, 3 runs (77 atoms): 305 to 919 s each on 16 vCPUs (AMD EPYC, Intel Xeon)."]}